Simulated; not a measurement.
{"material": "amorphous Ga₂Sn₂O₇ on monolayer WSe₂", "family": "amorphous insulators on monolayer channels", "design": {"channel": "WSe2", "host": "Ga", "guest": "Sn", "share": 0.5, "nitrogen": 0}, "what": "one periodic stack of amorphous Ga₂Sn₂O₇ and monolayer WSe₂, with two interfaces", "formula": "Ga24Sn24W12H8O88Se24", "method": "A stack is periodic, with one perfect trigonal prismatic sheet of 12 formula units between the two faces of a film of the insulator. The film was melted and quenched alone by the learned potential PET-MAD, with every mass set to 25 u, and four hydrogens on each face, which extra anions balance (two H₂O in an oxide). Restraints kept it within 21 Å, the anions apart, and each hydrogen on an anion near its face. That potential, with D3's dispersion, laid the sheet on the film and set the stack's height. Then r²SCAN+rVV10 relaxed its atoms for up to about eight steps at Γ, and r²SCAN at one other k-point lined up the sheet and the film's middle by the potentials at their atoms. The insulator's edges are medians over 6 cells of the glass alone, which PET-MAD quenched and r²SCAN relaxed. They are from PBE0 with 1/ε∞ of exact exchange, in one snapshot of PET-MAD's zero-point and 300 K vibrations. The sheet is cut from the 2H crystal, as r²SCAN+rVV10 relaxes that. Its edges are the free sheet's in HSE06, each moved as spin–orbit coupling moves r²SCAN's. The code is our DFT code, but for the crystal, the spin–orbit shifts and the glass's ε∞, which are VASP's.", "check_against_measurements": {"summary": "This method failed its check, against 20 barriers for holes by photoemission on MoS₂ and WS₂ of one or more layers. A change of insulator was 1.31 eV off (root mean square), where 0.5 was allowed and predicting no change gives 1.28. The values were 1.0 eV off, and the worst, one each of TiO₂ and ZnO, 2.5 eV. Three changes of channel on silica were 0.95 eV off, against 0.57. Six conduction edges by internal photoemission were from 0.4 eV too low to 1.4 eV too high. These figures are from before hydrogen was tethered to the anions in the melt. The channel's gap, which the barrier for electrons subtracts, is unchecked, as are the density, the permittivity and the bonds.", "properties": {}}, "caveats": ["The barriers rest on the dipoles of the film's faces, which the potential and the assumed amount of hydrogen set, and the standard errors leave that out. The potential feels no long-range field, and nothing keeps a film unpolarised. So a stack's barriers are for the film's middle, between faces whose own can differ by 2 eV. An insulator that is grown on a sheet may meet it quite differently, and its screening of the sheet's gap isn't included.", "A stack has a gap if r²SCAN gives it over 0.3 eV at its one k-point. The others are averaged in, and the mean is unsound if they are the majority.", "By our own rule, a cell is partly crystallised if its cations' strongest Bragg peak is over half a perfect crystal's. Glassy ones have 0.15 to 0.4 of it, and some lie between.", "The hybrid's gaps of these glasses can miss those of real films by about 2 eV either way. Silica's is 9.9 eV against a measured 8.9 (Afanas'ev and Stesmans, 2000).", "The quick quench leaves defects in some films, such as molecules of water, or silicon with under four anions."], "this_stack": {"electron_barrier_ev": -1.85, "hole_barrier_ev": 3.466, "r2scan_gap_at_one_k_point_ev": 0.405}, "mean_of_all_stacks": {"electron_barrier_ev": -1.832, "hole_barrier_ev": 3.447, "percent_with_a_gap": 56.25}, "partly_crystallised": false, "strongest_bragg_peak_of_the_cations": 0.265, "closest_pair_across_without_hydrogen": {"atoms": "Se–O", "angstrom": 2.93}, "hydrogens_on_no_anion": 0, "oxygens_with_two_or_more_hydrogens": 0, "quench_ps": 15.0, "structure_from_learned_potential": {"lattice_angstrom": [[11.424, 0.0, 0.0], [-5.712, 9.894, 0.0], [0.0, 0.0, 26.208]], "sites_fractional": [["W", 0.1763, 0.68, 0.0637], ["Se", 0.8445, 0.3485, 0.0018], ["Se", 0.8436, 0.3465, 0.1272], ["W", 0.3423, 0.0112, 0.0635], ["Se", 0.0092, 0.6784, 0.0002], ["Se", 0.0103, 0.6813, 0.1272], ["W", 0.1754, 0.1776, 0.0629], ["Se", 0.8421, 0.8454, 0.9999], ["Se", 0.8432, 0.8464, 0.1269], ["W", 0.3435, 0.5121, 0.0634], ["Se", 0.0084, 0.1791, 0.0001], ["Se", 0.0098, 0.1785, 0.1271], ["W", 0.5087, 0.8445, 0.0645], ["Se", 0.176, 0.5123, 0.0003], ["Se", 0.1776, 0.5134, 0.1267], ["W", 0.5101, 0.3453, 0.0631], ["Se", 0.1762, 0.0113, 0.9995], ["Se", 0.1753, 0.0116, 0.1264], ["W", 0.6764, 0.6792, 0.0641], ["Se", 0.3431, 0.345, 0.9997], ["Se", 0.3424, 0.3436, 0.1257], ["W", 0.8425, 0.0121, 0.0636], ["Se", 0.5101, 0.6794, 0.0005], ["Se", 0.5091, 0.6776, 0.1276], ["W", 0.6771, 0.1784, 0.0639], ["Se", 0.3436, 0.8452, 0.0003], ["Se", 0.3421, 0.8459, 0.1278], ["W", 0.8434, 0.5144, 0.0646], ["Se", 0.5105, 0.178, 0.0001], ["Se", 0.5106, 0.1784, 0.1263], ["W", 0.0091, 0.8457, 0.0632], ["Se", 0.6773, 0.5129, 0.0004], ["Se", 0.6751, 0.5119, 0.1277], ["W", 0.0102, 0.3457, 0.064], ["Se", 0.6748, 0.0103, 0.0008], ["Se", 0.6763, 0.0118, 0.1277], ["Ga", 0.1877, 0.6781, 0.7], ["Sn", 0.774, 0.8667, 0.6774], ["Ga", 0.1035, 0.803, 0.3862], ["O", 0.2115, 0.4123, 0.4453], ["Ga", 0.0749, 0.8091, 0.6029], ["Sn", 0.0564, 0.0458, 0.358], ["Sn", 0.2065, 0.6069, 0.5661], ["O", 0.3001, 0.896, 0.3658], ["O", 0.6307, 0.6248, 0.5907], ["O", 0.5661, 0.0527, 0.6446], ["O", 0.4864, 0.7102, 0.7789], ["O", 0.2255, 0.0604, 0.3149], ["Sn", 0.7433, 0.9305, 0.425], ["Ga", 0.5863, 0.4498, 0.7359], ["Sn", 0.1326, 0.7609, 0.8171], ["O", 0.4164, 0.3468, 0.3333], ["O", 0.6881, 0.5235, 0.8031], ["O", 0.789, 0.2924, 0.8054], ["O", 0.6582, 0.8239, 0.3621], ["Sn", 0.3211, 0.1144, 0.5315], ["O", 0.2697, 0.4758, 0.3289], ["Ga", 0.3022, 0.9562, 0.2948], ["O", 0.8086, 0.1971, 0.9069], ["O", 0.6229, 0.6075, 0.3183], ["O", 0.6099, 0.9627, 0.8406], ["O", 0.092, 0.7064, 0.4449], ["O", 0.0326, 0.3252, 0.73], ["O", 0.2079, 0.2942, 0.6443], ["O", 0.252, 0.7357, 0.7649], ["O", 0.9426, 0.8893, 0.6433], ["O", 0.9539, 0.3655, 0.3345], ["Ga", 0.3036, 0.3954, 0.386], ["Ga", 0.946, 0.6015, 0.4877], ["O", 0.6241, 0.3682, 0.6206], ["O", 0.4141, 0.0358, 0.5757], ["Ga", 0.2096, 0.2976, 0.5691], ["O", 0.5468, 0.2828, 0.7604], ["O", 0.1, 0.1989, 0.2988], ["O", 0.6006, 0.9845, 0.4366], ["Sn", 0.8285, 0.4759, 0.6468], ["Sn", 0.8598, 0.6822, 0.7694], ["O", 0.0357, 0.5174, 0.5193], ["O", 0.8918, 0.7085, 0.5162], ["O", 0.0373, 0.3911, 0.2408], ["O", 0.3037, 0.6891, 0.4949], ["Sn", 0.4225, 0.1116, 0.8019], ["Ga", 0.5522, 0.7392, 0.5955], ["O", 0.1434, 0.684, 0.8833], ["O", 0.2446, 0.0931, 0.7987], ["O", 0.3346, 0.9863, 0.4726], ["O", 0.9583, 0.5727, 0.7945], ["O", 0.5233, 0.7312, 0.257], ["Ga", 0.2381, 0.8057, 0.4871], ["Sn", 0.4456, 0.5514, 0.2848], ["O", 0.9916, 0.6831, 0.3393], ["O", 0.0066, 0.5445, 0.6947], ["O", 0.3491, 0.1477, 0.2255], ["O", 0.935, 0.6406, 0.6091], ["O", 0.7957, 0.7512, 0.237], ["O", 0.0338, 0.0701, 0.7202], ["Ga", 0.6673, 0.3564, 0.8182], ["O", 0.0149, 0.1471, 0.5918], ["O", 0.1943, 0.1898, 0.5078], ["O", 0.3352, 0.9185, 0.8327], ["Sn", 0.7162, 0.8316, 0.2873], ["O", 0.7034, 0.412, 0.297], ["O", 0.7368, 0.0121, 0.2757], ["O", 0.9184, 0.8955, 0.3142], ["O", 0.8166, 0.3365, 0.594], ["O", 0.7347, 0.7431, 0.4374], ["O", 0.4409, 0.9668, 0.2601], ["O", 0.901, 0.1287, 0.8147], ["O", 0.5432, 0.7109, 0.5179], ["O", 0.5541, 0.2135, 0.8579], ["O", 0.5108, 0.0283, 0.7519], ["O", 0.6593, 0.4779, 0.4052], ["Sn", 0.7163, 0.6987, 0.5131], ["Sn", 0.8432, 0.0508, 0.5534], ["O", 0.395, 0.7539, 0.5985], ["O", 0.8026, 0.417, 0.4779], ["O", 0.4551, 0.5493, 0.4138], ["O", 0.7638, 0.5398, 0.7088], ["Ga", 0.542, 0.4368, 0.5772], ["O", 0.22, 0.8085, 0.6524], ["Sn", 0.4557, 0.856, 0.7953], ["Sn", 0.5813, 0.3274, 0.3531], ["Ga", 0.3889, 0.9065, 0.6225], ["O", 0.8003, 0.9176, 0.5002], ["Sn", 0.2842, 0.2315, 0.2756], ["O", 0.3699, 0.2848, 0.577], ["O", 0.5087, 0.2247, 0.4208], ["Ga", 0.6333, 0.6286, 0.3875], ["O", 0.0744, 0.9325, 0.4094], ["Ga", 0.451, 0.6259, 0.718], ["O", 0.1539, 0.9906, 0.5798], ["O", 0.5709, 0.7492, 0.6702], ["Ga", 0.6554, 0.1138, 0.7056], ["O", 0.0941, 0.4608, 0.6139], ["Sn", 0.1079, 0.0799, 0.6429], ["O", 0.7215, 0.9087, 0.6038], ["O", 0.3476, 0.4031, 0.2364], ["Sn", 0.8738, 0.4179, 0.2785], ["Sn", 0.4683, 0.0308, 0.4084], ["Ga", 0.1506, 0.4057, 0.6698], ["Sn", 0.3764, 0.5659, 0.4808], ["Sn", 0.8832, 0.3303, 0.523], ["O", 0.9565, 0.7744, 0.841], ["O", 0.4545, 0.4714, 0.7139], ["Sn", 0.6095, 0.1918, 0.5855], ["O", 0.7745, 0.3005, 0.6988], ["Ga", 0.6192, 0.3712, 0.4674], ["O", 0.1777, 0.7706, 0.554], ["O", 0.7743, 0.041, 0.7109], ["Ga", 0.0937, 0.217, 0.4554], ["Sn", 0.9362, 0.738, 0.2765], ["Sn", 0.9212, 0.4119, 0.7514], ["O", 0.9364, 0.583, 0.238], ["O", 0.783, 0.7916, 0.7445], ["O", 0.2764, 0.5765, 0.6933], ["O", 0.0632, 0.8209, 0.754], ["O", 0.7233, 0.1332, 0.5393], ["O", 0.2399, 0.0542, 0.6825], ["O", 0.745, 0.2294, 0.2444], ["O", 0.9336, 0.0816, 0.4089], ["O", 0.1451, 0.8429, 0.2534], ["Ga", 0.744, 0.1313, 0.8445], ["Ga", 0.9374, 0.1397, 0.7452], ["Ga", 0.0914, 0.3569, 0.3044], ["O", 0.5688, 0.1369, 0.3416], ["O", 0.289, 0.4796, 0.5494], ["O", 0.964, 0.2186, 0.5016], ["Ga", 0.6119, 0.0643, 0.2825], ["O", 0.5839, 0.4882, 0.5068], ["O", 0.193, 0.2135, 0.3978], ["O", 0.5385, 0.2403, 0.5211], ["Ga", 0.1497, 0.0072, 0.7424], ["H", 0.0992, 0.4507, 0.2152], ["H", 0.1496, 0.7673, 0.239], ["H", 0.8009, 0.1902, 0.2357], ["H", 0.433, 0.213, 0.2098], ["H", 0.7409, 0.2113, 0.9228], ["H", 0.9147, 0.7197, 0.8709], ["H", 0.2249, 0.7509, 0.9], ["H", 0.9784, 0.1676, 0.8371]]}, "structure_after_r2scan": {"lattice_angstrom": [[11.424, 0.0, 0.0], [-5.712, 9.894, 0.0], [0.0, 0.0, 26.208]], "sites_fractional": [["W", 0.1728, 0.7135, 0.0651], ["Se", 0.8405, 0.38, 0.0016], ["Se", 0.8405, 0.3801, 0.1286], ["W", 0.3398, 0.0461, 0.0651], ["Se", 0.0063, 0.7135, 0.0013], ["Se", 0.0059, 0.7139, 0.1288], ["W", 0.1736, 0.2128, 0.0647], ["Se", 0.8398, 0.88, 0.001], ["Se", 0.8397, 0.8804, 0.1287], ["W", 0.3409, 0.5468, 0.0647], ["Se", 0.0075, 0.2131, 0.0013], ["Se", 0.0069, 0.2124, 0.1288], ["W", 0.506, 0.8789, 0.0654], ["Se", 0.1734, 0.5467, 0.0014], ["Se", 0.1743, 0.5469, 0.1284], ["W", 0.5076, 0.3804, 0.0646], ["Se", 0.1736, 0.0461, 0.0011], ["Se", 0.173, 0.0465, 0.1288], ["W", 0.6736, 0.7132, 0.0651], ["Se", 0.3404, 0.3798, 0.0008], ["Se", 0.3405, 0.3796, 0.1276], ["W", 0.8399, 0.0466, 0.0647], ["Se", 0.5071, 0.7136, 0.0012], ["Se", 0.5069, 0.7125, 0.129], ["W", 0.674, 0.2122, 0.0651], ["Se", 0.3398, 0.8795, 0.0014], ["Se", 0.3396, 0.8797, 0.1292], ["W", 0.84, 0.547, 0.0652], ["Se", 0.5071, 0.2125, 0.0013], ["Se", 0.5079, 0.2138, 0.1281], ["W", 0.0063, 0.8802, 0.065], ["Se", 0.674, 0.5471, 0.0011], ["Se", 0.6733, 0.5467, 0.1291], ["W", 0.0071, 0.3793, 0.0651], ["Se", 0.672, 0.0448, 0.0014], ["Se", 0.6732, 0.0454, 0.129], ["Ga", 0.1998, 0.6576, 0.7046], ["Sn", 0.7661, 0.8432, 0.6703], ["Ga", 0.107, 0.8105, 0.3872], ["O", 0.208, 0.4171, 0.4467], ["Ga", 0.0156, 0.7878, 0.5825], ["Sn", 0.0509, 0.0447, 0.3617], ["Sn", 0.2002, 0.6119, 0.5692], ["O", 0.2992, 0.8991, 0.3674], ["O", 0.6394, 0.628, 0.59], ["O", 0.5721, 0.0478, 0.6424], ["O", 0.498, 0.7, 0.7751], ["O", 0.2139, 0.0529, 0.3188], ["Sn", 0.7427, 0.9267, 0.4264], ["Ga", 0.5945, 0.4298, 0.7311], ["Sn", 0.1317, 0.7405, 0.8159], ["O", 0.4122, 0.3408, 0.3377], ["O", 0.6904, 0.5037, 0.7983], ["O", 0.7905, 0.2719, 0.8079], ["O", 0.6552, 0.8125, 0.3654], ["Sn", 0.3237, 0.1156, 0.5319], ["O", 0.269, 0.4741, 0.3305], ["Ga", 0.3035, 0.9629, 0.2926], ["O", 0.8423, 0.1763, 0.9034], ["O", 0.6181, 0.5997, 0.3199], ["O", 0.6057, 0.9466, 0.842], ["O", 0.0902, 0.7112, 0.4465], ["O", 0.0319, 0.2952, 0.7279], ["O", 0.197, 0.2766, 0.636], ["O", 0.2486, 0.6909, 0.7729], ["O", 0.9284, 0.8576, 0.6285], ["O", 0.9498, 0.3648, 0.3358], ["Ga", 0.3027, 0.3947, 0.3882], ["Ga", 0.9481, 0.5977, 0.4874], ["O", 0.64, 0.363, 0.6202], ["O", 0.408, 0.0353, 0.5791], ["Ga", 0.2507, 0.325, 0.5687], ["O", 0.5555, 0.262, 0.7541], ["O", 0.0973, 0.1987, 0.3032], ["O", 0.5968, 0.9774, 0.4349], ["Sn", 0.8458, 0.457, 0.6477], ["Sn", 0.863, 0.662, 0.7648], ["O", 0.0393, 0.5161, 0.5188], ["O", 0.9007, 0.7107, 0.5226], ["O", 0.0359, 0.3888, 0.2421], ["O", 0.302, 0.6971, 0.4964], ["Sn", 0.4216, 0.0934, 0.7956], ["Ga", 0.537, 0.7263, 0.5935], ["O", 0.1316, 0.6745, 0.8852], ["O", 0.2455, 0.0721, 0.783], ["O", 0.3348, 0.9905, 0.4735], ["O", 0.9579, 0.5504, 0.7942], ["O", 0.5243, 0.727, 0.2582], ["Ga", 0.2353, 0.812, 0.4896], ["Sn", 0.4434, 0.5471, 0.2853], ["O", 0.995, 0.6892, 0.3411], ["O", 0.0185, 0.518, 0.6966], ["O", 0.3673, 0.1384, 0.2432], ["O", 0.9572, 0.6181, 0.6089], ["O", 0.7972, 0.7502, 0.2391], ["O", 0.0205, 0.0285, 0.7106], ["Ga", 0.6662, 0.3357, 0.8152], ["O", 0.9559, 0.1153, 0.6117], ["O", 0.2118, 0.2119, 0.5104], ["O", 0.3326, 0.9027, 0.8275], ["Sn", 0.716, 0.8266, 0.2895], ["O", 0.7047, 0.4121, 0.298], ["O", 0.7358, 0.0072, 0.2816], ["O", 0.9145, 0.893, 0.3179], ["O", 0.8216, 0.3137, 0.5957], ["O", 0.743, 0.7399, 0.4393], ["O", 0.4371, 0.9457, 0.2647], ["O", 0.8983, 0.0971, 0.8088], ["O", 0.5433, 0.7097, 0.5167], ["O", 0.5397, 0.1993, 0.8535], ["O", 0.5147, 0.0072, 0.7497], ["O", 0.661, 0.4757, 0.4057], ["Sn", 0.719, 0.7018, 0.5144], ["Sn", 0.8275, 0.0437, 0.5564], ["O", 0.3887, 0.7535, 0.5976], ["O", 0.8074, 0.4154, 0.479], ["O", 0.4558, 0.546, 0.417], ["O", 0.7733, 0.5234, 0.705], ["Ga", 0.5673, 0.4417, 0.5784], ["O", 0.2541, 0.8104, 0.6706], ["Sn", 0.4568, 0.8372, 0.7947], ["Sn", 0.5809, 0.3259, 0.3532], ["Ga", 0.3864, 0.9066, 0.6268], ["O", 0.8023, 0.9167, 0.502], ["Sn", 0.2804, 0.2264, 0.2805], ["O", 0.3941, 0.2952, 0.578], ["O", 0.5118, 0.2232, 0.4212], ["Ga", 0.6339, 0.6265, 0.3893], ["O", 0.0702, 0.9329, 0.4137], ["Ga", 0.4522, 0.6025, 0.7166], ["O", 0.1348, 0.9889, 0.5662], ["O", 0.5615, 0.7259, 0.6673], ["Ga", 0.66, 0.0958, 0.7038], ["O", 0.0924, 0.449, 0.6108], ["Sn", 0.0907, 0.0607, 0.6328], ["O", 0.7019, 0.8911, 0.6017], ["O", 0.3451, 0.3928, 0.2391], ["Sn", 0.8711, 0.4125, 0.2775], ["Sn", 0.4671, 0.0293, 0.4083], ["Ga", 0.1392, 0.385, 0.6668], ["Sn", 0.3718, 0.5757, 0.4799], ["Sn", 0.889, 0.3279, 0.5243], ["O", 0.9568, 0.7626, 0.8341], ["O", 0.4622, 0.4518, 0.7099], ["Sn", 0.6087, 0.1836, 0.5842], ["O", 0.7829, 0.2824, 0.7004], ["Ga", 0.6237, 0.368, 0.4671], ["O", 0.171, 0.7752, 0.5563], ["O", 0.7679, 0.0129, 0.7083], ["Ga", 0.096, 0.2216, 0.4595], ["Sn", 0.939, 0.7378, 0.2774], ["Sn", 0.9277, 0.3871, 0.754], ["O", 0.9373, 0.5816, 0.2397], ["O", 0.7855, 0.7673, 0.7355], ["O", 0.2766, 0.5476, 0.6927], ["O", 0.0676, 0.7928, 0.7485], ["O", 0.7164, 0.128, 0.534], ["O", 0.2293, 0.0335, 0.6667], ["O", 0.7386, 0.2223, 0.2454], ["O", 0.9294, 0.0833, 0.4122], ["O", 0.1437, 0.8492, 0.2527], ["Ga", 0.7519, 0.1083, 0.8451], ["Ga", 0.9359, 0.1077, 0.7392], ["Ga", 0.0887, 0.357, 0.3066], ["O", 0.5646, 0.1343, 0.3413], ["O", 0.3052, 0.4992, 0.5512], ["O", 0.9723, 0.2154, 0.5095], ["Ga", 0.6086, 0.0565, 0.284], ["O", 0.6098, 0.4927, 0.509], ["O", 0.19, 0.2137, 0.4019], ["O", 0.541, 0.2354, 0.5202], ["Ga", 0.151, 0.9744, 0.7282], ["H", 0.097, 0.4548, 0.2177], ["H", 0.1538, 0.7834, 0.2327], ["H", 0.7936, 0.1861, 0.2321], ["H", 0.4404, 0.183, 0.2189], ["H", 0.8302, 0.2481, 0.9168], ["H", 0.9138, 0.7179, 0.8657], ["H", 0.2102, 0.7412, 0.9036], ["H", 0.9737, 0.1228, 0.8316]]}, "definitions": "The barrier for holes is the channel's valence edge less the insulator's, and that for electrons is the insulator's conduction edge less the channel's. By our own rule, the glass's valence edge passes over one filled level for every 20 anions, which in oxides usually puts it 0.2 to 0.7 eV under the highest, and with nitrogen can put it further. Its conduction edge passes over up to as many empty levels that are spread over fewer than ten atoms.", "run_times": ["r²SCAN and HSE06 on the channel in our DFT code, 2 runs (3 to 12 atoms): 24 to 45 s each on 16 vCPUs (AMD EPYC, Intel Xeon).", "melt, quench and vibrations of the glass with PET-MAD, 6 runs (121 atoms): 1,995 to 3,324 s each on 4 vCPUs (AMD EPYC).", "r²SCAN relaxation of the glass in our DFT code, 6 runs (121 atoms): 168 to 764 s each on 16 vCPUs (AMD EPYC, Intel Xeon).", "levels of the glass in our DFT code, once with HSE06 and twice with dielectric-dependent PBE0, 6 runs (121 atoms): 390 to 684 s each on 16 vCPUs (AMD EPYC, Intel Xeon).", "melt and quench of the film with PET-MAD, 16 runs (144 atoms): 1,866 to 4,532 s each on 4 vCPUs (AMD EPYC).", "relaxation of the sheet on the film with PET-MAD and D3, 16 runs (180 atoms): 443 to 1,261 s each on 4 vCPUs (AMD EPYC).", "r²SCAN+rVV10 relaxation of the stack in our DFT code, 16 runs (180 atoms): 93 to 167 s each on 16 vCPUs (AMD EPYC, Intel Xeon)."]}